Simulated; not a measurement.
{"formula": "MgNb2Rh2", "space_group": "P4/mbm", "property": "electric field gradients and quadrupole couplings", "method": {"name": "r²SCAN", "program": "dft", "known_error": "In our tests on 74 crystals, 83 quadrupole couplings of various elements lay typically 10% from the measured ones, and within 25% four times in five, though small ones can be far off."}, "notes": ["The gradients are for atoms at rest. Vzz is the tensor's principal value of largest size. A coupling is the size of eQVzz/h, for the isotope's tabulated quadrupole moment Q (Stone, IAEA, INDC(NDS)-0833, 2021)."], "caution": "Some of these results are doubtful; see the notes after them.", "structure": {"cell": {"a": 7.602, "c": 2.941}, "sites": [["Mg", "2a", 0, 0, 0], ["Nb", "4h", 0.1645, 0.6645, 0.5], ["Rh", "4g", 0.3696, 0.8696, 0]], "relaxed_in": "r²SCAN", "starting_structure": "a calculated one from the Alexandria database"}, "values": {"sites": {"Mg": {"Vzz_1e21_V_per_m2": 0.9, "asymmetry": 0.0, "isotope": "25Mg", "quadrupole_coupling_size_MHz": 4.33, "highest_NQR_line_MHz": 1.3}, "Nb": {"Vzz_1e21_V_per_m2": 6.91, "asymmetry": 0.57, "Vzz_axis": "at right angles to c", "isotope": "93Nb", "quadrupole_coupling_size_MHz": 53.5, "highest_NQR_line_MHz": 8.67}, "Rh": {"Vzz_1e21_V_per_m2": 0.93, "asymmetry": 1.0}}}, "ground_state": {"method": "r²SCAN", "program": "dft", "energy_above_hull_meV_per_atom": 143, "magnetic_order": "none"}, "notes_on_the_results": {"notes": ["By Löwdin's projections, Nb's d orbitals hold 4.39 electrons, and dxy + dx²−y² − (dxz + dyz)/2 − dz² is −0.04, with z along the axis of Vzz. These counts move charge from anions to cations, so they compare only between sites with like neighbours, and to about 0.03 electron. A positive imbalance makes Vzz more positive, but uneven p orbitals, which aren't counted, often outweigh it.", "At Mg and Rh, a coarser mesh of k-points may change the gradient by up to a quarter, or by 0.04 × 10²¹ V/m² where it is small.", "Where the asymmetry is near 1, Vzz's sign and axis say little."]}, "run_times": {"this_property": ["r²SCAN single point with electric field gradients (10 atoms, 2,304 k-points): 22 s on 16 vCPUs (Intel Xeon).", "r²SCAN single point with electric field gradients (10 atoms, 1,078 k-points): 44 s on 4 vCPUs (Intel Xeon).", "r²SCAN single point (10 atoms, 500 k-points): 37 s on 4 vCPUs (Intel Xeon).", "Together these used 11 vCPU-minutes."]}}